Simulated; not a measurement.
{"formula": "InTi5S8", "space_group": "C2/m", "property": "relaxed structure and formation energy", "method": {"name": "r²SCAN", "program": "dft", "known_error": "On compounds other than oxides and halides in our tests, it missed measured formation enthalpies by 0.06 eV per atom and volumes by 1.6% on average. Its competing phases and elements may have used any of our builds. Put on one zero, their energies agreed within 0.13 meV per atom in nine of ten, but about one magnetic run in fifty ended in another state."}, "notes": ["A learned potential took the relaxation's first steps, and DFT finished it. No distortion of lower symmetry was looked for, except any that an order of spins or orbitals brings, so the crystal may be unstable against one.", "The hull is built from a list of measured and predicted phases of these elements, in the same method. Most of those were relaxed by a learned potential and then loosely by DFT, which in a few left the potential's cell as it was.", "In our tests the cohesive energies of 22 transition metals missed by 0.4 eV per atom on average, and a compound carries its elements' errors in proportion.", "The states at the Fermi level are averaged over about 0.1 eV.", "A label such as Ti1 counts that element's sites, in the structure's order.", "The formation energy is relative to tetragonal In, ω-Ti (lower in r²SCAN than its usual form) and orthorhombic S₈.", "The relaxed crystal is itself among the listed phases, one from the Materials Project.", "Without a U, r²SCAN can turn an insulating sulfide or selenide with moments into a metal, as r²SCAN did GaV₄S₈ in our tests, though most such metals had no gap in HSE06 either.", "r²SCAN can give a metal moments that are too large, or that the real one lacks, and can choose the wrong order."], "values": {"formation_energy_eV_per_atom": -1.498, "energy_above_hull_meV_per_atom": 21, "cohesive_energy_eV_per_atom": 5.03, "band_gap_eV": 0.0, "states_at_fermi_level_per_eV_per_atom": 0.41, "unenhanced_sommerfeld_coefficient_mJ_per_K2_per_mol_of_atoms": 0.96, "density_g_per_cm3": 3.85, "volume_Å3_per_atom": 18.79, "magnetic_order": "antiferromagnetic", "kind_of_order_is_decided_in_this_method": true, "net_moment_μB_per_formula_unit": 0.0, "dimensions_of_bonding": 3, "is_polar": false, "nearest_neighbours_Å": {"Ti–S": 2.39, "In–S": 3.36}, "neighbours": {"In": "10 S (4 at 3.36, 4 at 3.40 and 2 at 3.58 Å) and 2 In at 3.43 Å", "Ti1": "6 S (4 at 2.43 and 2 at 2.45 Å) [TiS₆ octahedron]", "Ti2": "6 S at 2.43 to 2.51 Å and 1 Ti at 3.10 Å [TiS₆ octahedron]", "Ti3": "6 S at 2.39 to 2.54 Å and 3 Ti (1 at 3.10 and 2 at 3.21 Å) [TiS₆ octahedron, angles 85 to 96°]", "S1": "4 Ti (2 at 2.43, 1 at 2.44 and 1 at 2.50 Å) and 1 In at 3.58 Å", "S2": "5 Ti (1 at 2.47, 2 at 2.51 and 2 at 2.54 Å)", "S3": "3 Ti (1 at 2.39 and 2 at 2.41 Å) and 2 In at 3.36 Å", "S4": "3 Ti (2 at 2.43 and 1 at 2.45 Å) and 2 In at 3.40 Å"}, "lowest_mixture_of_other_formulas": [{"formula": "Ti3S4", "space_group": "P6_3/m", "share_of_atoms": 0.5, "formation_energy_eV_per_atom": -1.663, "structure_is_by_analogy": true}, {"formula": "Ti2S3", "space_group": "Cc", "share_of_atoms": 0.357, "formation_energy_eV_per_atom": -1.641, "structure_is_by_analogy": true}, {"formula": "InS", "space_group": "P6_3/mmc", "share_of_atoms": 0.143, "formation_energy_eV_per_atom": -0.707, "structure_is_by_analogy": true}], "energy_above_that_mixture_meV_per_atom": 21}, "structure": {"cell": {"a": 17.775, "b": 3.433, "c": 8.907, "beta": 104.56}, "sites": [["In", "2a", 0, 0, 0], ["Ti", "2d", 0, 0.5, 0.5], ["Ti", "4i", 0.1627, 0, 0.4909], ["Ti", "4i", 0.2071, 0, 0.8507], ["S", "4i", 0.076, 0, 0.6636], ["S", "4i", 0.2585, 0, 0.3322], ["S", "4i", 0.3382, 0, 0.0037], ["S", "4i", 0.4125, 0, 0.6729]], "relaxed_in": "r²SCAN", "before_relaxation": {"source": "a calculated one from the Materials Project", "space_group": "C2/m", "cell": {"a": 17.758, "b": 3.431, "c": 8.913, "beta": 104.46}, "sites": [["In", "2a", 0, 0, 0], ["Ti", "2d", 0, 0.5, 0.5], ["Ti", "4i", 0.1632, 0, 0.4918], ["Ti", "4i", 0.207, 0, 0.8512], ["S", "4i", 0.0759, 0, 0.6639], ["S", "4i", 0.2583, 0, 0.3315], ["S", "4i", 0.3384, 0, 0.0032], ["S", "4i", 0.4121, 0, 0.6721]]}}, "notes_on_the_results": {"notes": ["Through its 10 S, In shares faces with 2 In and 2 Ti, edges with 6 Ti, and corners with 14 Ti. Through its 6 S, Ti1 shares edges with 4 In and 6 Ti, and corners with 4 Ti (Ti–S–Ti 133°). Through its 6 S, Ti2 shares a face with 1 Ti, edges with 1 In and 6 Ti, and corners with 3 In and 4 Ti (Ti–S–Ti 133°). Through its 6 S, Ti3 shares faces with 1 In and 1 Ti, edges with 4 Ti, and corners with 4 In and 6 Ti (Ti–S–Ti 133°).", "The InS in the mixture lies 5 meV per atom below a measured form, which is in space group Pnnm (COD 1540925).", "Another structure of this formula, one from the Materials Project in space group Cm, lies 1 meV per atom above the crystal, which counts as a tie, and has nearly the same volume."]}, "run_times": {"relaxation_and_ground_state": ["r²SCAN single point (14 atoms, 60 k-points, spin-polarised): 12 s on 4 vCPUs (AMD EPYC).", "r²SCAN single point, 7 runs (light settings): from 9 s (14 atoms, 192 k-points) to 56 s (28 atoms, 96 k-points, spin-polarised) on 16 vCPUs (AMD EPYC), summing to 2.9 min.", "r²SCAN relaxation, 4 runs (spin-polarised): from 26 s (14 atoms, 405 k-points, 2 steps) to 86 s (28 atoms, 225 k-points, 4 steps) on 16 vCPUs (AMD EPYC), summing to 3.0 min.", "r²SCAN single point, 6 runs (spin-polarised, light settings): from 59 s (28 atoms, 96 k-points) to 5.2 min (56 atoms, 72 k-points) on 16 vCPUs (AMD EPYC), summing to 15 min.", "r²SCAN single point with band energies (28 atoms, 225 k-points, bands at 131 k-points, spin-polarised): 97 s on 16 vCPUs (AMD EPYC).", "Together these used 6.1 vCPU-hours."]}}